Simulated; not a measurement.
{"formula": "IrGe4", "space_group": "P3_121", "property": "Raman spectrum", "method": {"name": "harmonic modes at Γ, from force constants by perturbation theory in r²SCAN", "program": "The DFT code, with our own scripts for the modes and their symmetries", "known_error": "In our tests on 8 metals, half of 23 measured Raman lines were met within 2.1%, but three were 13 to 15% off."}, "notes": ["Only a few kinds of bond are examined in naming a mode's motion, so it may also stretch others.", "The lines' areas aren't calculated.", "The k-points can move a metal's low modes far: in our tests a denser mesh raised one by half in one metal, and made a large imaginary one real in another.", "The values leave out spin–orbit coupling."], "caution": "Some of these results are doubtful; see the notes after them.", "values": {"lines_allowed_by_symmetry": 20, "strongest_line_cm-1": null, "strongest_line_percent_of_area": null, "strongest_line_efficiency_1e-9_per_cm_per_sr": null, "total_efficiency_1e-9_per_cm_per_sr": null, "lines": [{"frequency_cm-1": 90, "symmetry": "E", "kinetic_energy_and_motion": "Ge 80%, Ir 20%"}, {"frequency_cm-1": 101, "symmetry": "A1", "kinetic_energy_and_motion": "Ir 56%, Ge 44%"}, {"frequency_cm-1": 101, "symmetry": "E", "kinetic_energy_and_motion": "Ge 82%, Ir 18%"}, {"frequency_cm-1": 115, "symmetry": "E", "kinetic_energy_and_motion": "Ge 94%"}, {"frequency_cm-1": 123, "symmetry": "E", "kinetic_energy_and_motion": "Ir 53%, Ge 47%"}, {"frequency_cm-1": 124, "symmetry": "A1", "kinetic_energy_and_motion": "Ge 98%"}, {"frequency_cm-1": 140, "symmetry": "A1", "kinetic_energy_and_motion": "Ge 100%; stretches Ge–Ge"}, {"frequency_cm-1": 143, "symmetry": "E", "kinetic_energy_and_motion": "Ir 64%, Ge 36%"}, {"frequency_cm-1": 146, "symmetry": "E", "kinetic_energy_and_motion": "Ge 84%, Ir 16%"}, {"frequency_cm-1": 152, "symmetry": "E", "kinetic_energy_and_motion": "Ge 83%, Ir 17%; stretches Ir–Ge"}, {"frequency_cm-1": 178, "symmetry": "A1", "kinetic_energy_and_motion": "Ge 83%, Ir 17%"}, {"frequency_cm-1": 185, "symmetry": "E", "kinetic_energy_and_motion": "Ge 89%; stretches Ir–Ge and Ge–Ge"}, {"frequency_cm-1": 198, "symmetry": "E", "kinetic_energy_and_motion": "Ge 86%; stretches Ge–Ge and Ir–Ge"}, {"frequency_cm-1": 208, "symmetry": "A1", "kinetic_energy_and_motion": "Ge 75%, Ir 25%; stretches Ir–Ge"}, {"frequency_cm-1": 210, "symmetry": "E", "kinetic_energy_and_motion": "Ge 95%; stretches Ge–Ge"}, {"frequency_cm-1": 218, "symmetry": "E", "kinetic_energy_and_motion": "Ge 80%, Ir 20%; stretches Ir–Ge"}, {"frequency_cm-1": 225, "symmetry": "E", "kinetic_energy_and_motion": "Ge 92%; stretches Ge–Ge and Ir–Ge"}, {"frequency_cm-1": 236, "symmetry": "E", "kinetic_energy_and_motion": "Ge 93%; stretches Ge–Ge"}, {"frequency_cm-1": 240, "symmetry": "A1", "kinetic_energy_and_motion": "Ge 100%; stretches Ge–Ge"}, {"frequency_cm-1": 255, "symmetry": "E", "kinetic_energy_and_motion": "Ge 98%; stretches Ir–Ge and Ge–Ge"}], "optical_modes_by_where_symmetry_allows_them": {"Raman": "6A1", "infrared": "8A2", "Raman and infrared": "14E"}}, "structure": {"cell": {"a": 6.233, "c": 7.805}, "sites": [["Ir", "3a", 0.3172, 0, "1/3"], ["Ge", "3b", 0.0742, 0, "5/6"], ["Ge", "3b", 0.6156, 0, "5/6"], ["Ge", "6c", 0.2194, 0.4811, 0.9501]], "relaxed_in": "r²SCAN", "starting_structure": "a calculated one from the Materials Project"}, "ground_state": {"method": "r²SCAN", "program": "dft", "energy_above_hull_meV_per_atom": 38, "magnetic_order": "none"}, "notes_on_the_results": {"notes": ["In r²SCAN the crystal has no gap, so any laser would be in resonance.", "A separate calculation of its harmonic spectrum, by frozen waves, found no imaginary mode at its own wavevectors."]}, "run_times": {"this_property": ["r²SCAN DFPT Γ-point phonons with their ground state (15 atoms, 448 k-points): 48 min on 16 vCPUs (AMD EPYC)."]}}